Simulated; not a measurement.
{"formula": "Ag5PuBr12", "space_group": "C2/m", "property": "orbital make-up of the electronic states", "method": {"name": "r²SCAN+rVV10, with Löwdin's projections of the states", "program": "our DFT code", "known_error": "In our tests on 61 crystals, our DFT code and VASP agreed within 0.05 eV on a centre and 1 point on a share nine times in ten, but another choice of orbitals often changes a share by 10 to 60% of itself, and typically moves a centre by 0.1 eV, or by 0.3 for an early metal's d and 0.7 for a metal's p."}, "notes": ["Our DFT code projects the states on free atoms' orbitals, made orthogonal by Löwdin's method, and our own script averages over energy, so counts and shares are approximate.", "A shell's centre is the mean energy of the middle 80% of its filled states, over all its element's atoms, and its marks are the means around their 10% and 90% points. Its count includes its share of the bonds, so a formally empty shell has one too.", "Energies are from the valence-band top, and states are counted down to −12 eV, or −17 for Pu 6d and Br 4p. A shell may have gaps between its marks, so its centre is a mean and needn't be a level. Weight in a distant band can pull a mark far out, and the centre too.", "In reality the 5f states of Pu are much changed by spin–orbit coupling and by correlation, which are left out, so their figures are only a rough guide.", "The shares of the highest filled and the lowest empty state are means over any states that are degenerate with them. Those within 0.3 eV can differ, since a flatter band nearby can outweigh that state.", "The rest of the states lies in shells that aren't named, such as most elements' outer s, or in no orbital, as between the atoms. Most metals' empty p shells aren't projected on, so their neighbours' counts and shares take in part of that weight.", "The d shell of Pu is wide enough to take in part of the neighbours' states, so its weight in the filled states can be too high.", "These states are calculated without spin–orbit coupling, which would split Br 4p.", "The remaining notes are on the crystal's structure and ground state.", "A partly filled 5f shell has several states in r²SCAN, and a calculation can end in one that is up to 0.1 eV per atom above the lowest, with another gap and another ranking of the magnetic orders.", "r²SCAN puts the filled 5f levels of plutonium too high and the empty ones too low, so the real gap may be much wider than r²SCAN's, as it was by 1.5 to 2 eV in our tests of three dioxides.", "r²SCAN+rVV10 can choose the wrong magnetic order, or give one to a crystal that really has none."], "caution": "The crystal's structure or ground state is in some doubt; see the notes after the results.", "values": {"filled_shells": {"Ag 4d": {"electrons_per_atom": 9.7, "centre_eV": -2.93, "lower_mark_eV": -4.2, "upper_mark_eV": -1.0}, "Pu 6d": {"electrons_per_atom": 2.2, "centre_eV": null, "lower_mark_eV": null, "upper_mark_eV": -1.9}, "Pu 5f": {"electrons_per_atom": 5.0, "centre_eV": -1.64, "lower_mark_eV": -2.6, "upper_mark_eV": -0.7}, "Br 4p": {"electrons_per_atom": 5.3, "centre_eV": -2.31, "lower_mark_eV": -4.0, "upper_mark_eV": -0.4}}, "shares_within_0.3_eV_of_the_valence_band_top_percent": {"Br 4p": 69, "Ag 4d": 27, "Pu 5f": 2, "the rest": 1}, "shares_within_0.3_eV_of_the_conduction_band_bottom_percent": {"Br 4p": 62, "Ag 4d": 25, "Pu 5f": 12, "the rest": 2}, "shares_of_the_highest_filled_state_percent": {"Br 4p": 75, "Ag 4d": 24}, "shares_of_the_lowest_empty_state_percent": {"Br 4p": 67, "Ag 4d": 31, "the rest": 2}}, "structure": {"cell": {"a": 6.688, "b": 12.122, "c": 12.561, "beta": 97.3}, "sites": [["Ag", "2a", 0, 0, 0], ["Ag", "4g", 0, 0.3332, 0], ["Ag", "4h", 0, 0.1621, 0.5], ["Pu", "2d", 0, 0.5, 0.5], ["Br", "4i", 0.1391, 0, 0.3634], ["Br", "4i", 0.2788, 0, 0.877], ["Br", "8j", 0.129, 0.3365, 0.3686], ["Br", "8j", 0.222, 0.1672, 0.1238]], "relaxed_in": "r²SCAN+rVV10", "starting_structure": "a calculated one from the Alexandria database"}, "ground_state": {"method": "r²SCAN+rVV10", "program": "our DFT code", "energy_above_hull_meV_per_atom": 29, "magnetic_order": "antiferromagnetic"}, "notes_on_the_results": {"notes": ["Part of Pu 6d lies far down, among the s bands, which pull its lower mark down to −14.7 eV, and can pull its centre too, which comes out at −5.35 eV, so neither is given as a value.", "The remaining notes are on the crystal's structure and ground state.", "The ground state's moments on plutonium are the spins alone, without the orbital moments that spin–orbit coupling brings. The real moments on plutonium, and their order, may be quite different, or they may vanish.", "The ground state's band edges weren't searched for again with spin–orbit coupling, so its gap with that may be too wide."]}, "run_times": {"this_property": ["Our DFT code, r²SCAN+rVV10 single point with density of states (36 atoms, 45 k-points, 225-point k-mesh for the density of states, spin-polarised): 11 min on 16 vCPUs (Intel Xeon)."]}}